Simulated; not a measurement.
{"material": "amorphous Mg₀.₆Sr₀.₄O₁ on 4H-SiC", "family": "amorphous insulators on GaN and silicon carbide", "design": {"channel": "4H-SiC", "host": "Mg", "guest": "Sr", "share": 0.4, "nitrogen": 0}, "what": "one cell of amorphous Mg₀.₆Sr₀.₄O₁", "formula": "Mg36Sr24O60", "method": "Quenched from the melt with the learned potential PET-MAD, which also gave the vibrations, and relaxed with its cell in r²SCAN (our DFT code). The gap with vibrations is from one snapshot, so its difference from the gap at rest is noisy. A gap is at Γ. It passes over one filled level for every 20 anions, and up to as many empty ones that are spread over fewer than ten atoms. The optical permittivity is from r²SCAN in VASP.", "check_against_measurements": {"summary": "Barriers for holes were compared with 18 photoemission values from three groups, mostly of simple oxides on GaN. A change of insulator within one group's values was 0.63 eV off, against 1.03 eV for predicting no change, but among the metal oxides alone it was hardly better than predicting no change. Barriers for electrons failed the same check (1.6 eV off, no better than no change), and oxynitrides, the interface's own dipole and the other properties are unchecked.", "properties": {"barrier for holes": {"bar": "missed, with an error in a change of 0.63 eV, where 0.5 was allowed and predicting no change gives 1.03", "least_change_taken_as_resolved": "0.65 eV"}}, "failed": {"barrier for electrons": "an error in a change of 1.63 eV, against a bar of 0.50 and 1.60 for predicting no change"}}, "known_limit": "Against 12 measured cases on GaN and SiC, ten of this method's conduction edges were within about 0.8 eV, as often high as low. MgO's was about 3 eV too low, and that of an oxide of Al and Ti 1.5 eV too high. So a change in the barrier for electrons between insulators was no better than predicting none.", "caveats": ["By our own rule, a cell is partly crystallised if its cations' strongest Bragg peak is over half a perfect crystal's. Glassy ones have 0.15 to 0.4 of it, and some lie between.", "The hybrid's gaps of these glasses can miss those of real films by about 2 eV either way. Silica's is 9.9 eV against a measured 8.9 (Afanas'ev and Stesmans, 2000), and MgO's barriers on GaN are 2.3 eV for holes and 0.1 for electrons, against a measured 1.2 and 2.8 (Supardan and colleagues, 2019)."], "quench_ps": 13.8, "partly_crystallised": false, "density_g_cm3": 3.452, "optical_permittivity_zz": 2.963, "gap_ev": {"r2scan": 2.845, "hse06": 3.776, "dielectric_dependent_pbe0": 5.242, "dielectric_dependent_pbe0_with_vibrations": 5.137}, "cations": {"Mg": {"anions_around": 4.083, "median_bond_angstrom": 1.989}, "Sr": {"anions_around": 5.542, "median_bond_angstrom": 2.525}}, "largest_force_left_ev_angstrom": 0.025, "structure_from_learned_potential": {"lattice_angstrom": [[12.366, 0.0, 0.0], [0.0, 12.366, 0.0], [0.0, 0.0, 12.366]], "sites_fractional": [["Mg", 0.6128, 0.569, 0.3285], ["O", 0.8254, 0.0641, 0.1281], ["Mg", 0.4784, 0.1046, 0.311], ["O", 0.3959, 0.0664, 0.5455], ["O", 0.474, 0.3541, 0.0727], ["O", 0.2138, 0.2489, 0.4648], ["O", 0.7169, 0.3387, 0.0837], ["Mg", 0.7884, 0.3568, 0.4415], ["Sr", 0.3796, 0.6651, 0.2793], ["Mg", 0.4983, 0.5018, 0.1236], ["O", 0.3911, 0.0804, 0.8206], ["Sr", 0.4639, 0.4515, 0.4787], ["O", 0.2956, 0.8448, 0.6487], ["O", 0.6626, 0.5864, 0.1798], ["Mg", 0.3905, 0.1469, 0.679], ["O", 0.5843, 0.8452, 0.6032], ["O", 0.7597, 0.2389, 0.5515], ["O", 0.208, 0.9069, 0.9069], ["O", 0.7421, 0.8231, 0.056], ["O", 0.6358, 0.976, 0.9102], ["O", 0.1196, 0.3933, 0.8837], ["Sr", 0.7933, 0.7347, 0.221], ["O", 0.7545, 0.6783, 0.5816], ["O", 0.592, 0.5284, 0.9651], ["O", 0.3834, 0.598, 0.0837], ["Mg", 0.2485, 0.0639, 0.8897], ["Sr", 0.2699, 0.4223, 0.0035], ["O", 0.3942, 0.7611, 0.8749], ["Mg", 0.1344, 0.2462, 0.8154], ["Mg", 0.1203, 0.5172, 0.7798], ["Sr", 0.6309, 0.985, 0.1115], ["Sr", 0.2654, 0.7246, 0.013], ["Mg", 0.0663, 0.9507, 0.8453], ["Sr", 0.1199, 0.9254, 0.0886], ["Sr", 0.4655, 0.5969, 0.8046], ["O", 0.9606, 0.911, 0.9548], ["Mg", 0.5489, 0.0027, 0.5506], ["Mg", 0.8304, 0.2466, 0.1533], ["Sr", 0.0257, 0.0697, 0.5751], ["O", 0.2362, 0.8066, 0.1987], ["Sr", 0.9587, 0.6198, 0.5762], ["Mg", 0.1665, 0.2998, 0.6056], ["Mg", 0.3821, 0.2368, 0.8669], ["O", 0.0428, 0.238, 0.6752], ["Mg", 0.105, 0.2239, 0.0811], ["O", 0.8219, 0.8155, 0.7712], ["O", 0.1884, 0.451, 0.6476], ["O", 0.8223, 0.5705, 0.9669], ["Mg", 0.6319, 0.1129, 0.8336], ["O", 0.9564, 0.8687, 0.2042], ["Mg", 0.24, 0.5676, 0.5551], ["O", 0.2626, 0.2058, 0.9693], ["O", 0.4355, 0.2974, 0.603], ["Sr", 0.7566, 0.1087, 0.3973], ["Mg", 0.9488, 0.0349, 0.228], ["Mg", 0.6925, 0.7624, 0.6975], ["Mg", 0.2543, 0.7925, 0.7954], ["Mg", 0.5288, 0.3926, 0.9259], ["Mg", 0.5525, 0.8616, 0.343], ["Mg", 0.7252, 0.5264, 0.5753], ["O", 0.0833, 0.0913, 0.1672], ["O", 0.674, 0.4839, 0.7246], ["Mg", 0.7292, 0.8477, 0.8961], ["Mg", 0.7193, 0.4978, 0.0631], ["Mg", 0.6809, 0.7711, 0.4845], ["O", 0.3008, 0.5517, 0.4124], ["O", 0.9608, 0.8108, 0.5094], ["Sr", 0.9541, 0.7031, 0.8702], ["O", 0.3894, 0.5522, 0.6328], ["O", 0.7407, 0.8539, 0.3646], ["O", 0.7877, 0.2749, 0.3051], ["O", 0.6573, 0.4602, 0.44], ["O", 0.1437, 0.687, 0.5335], ["O", 0.5553, 0.2396, 0.8937], ["O", 0.9528, 0.2633, 0.0516], ["O", 0.7761, 0.1802, 0.7911], ["O", 0.5003, 0.8511, 0.1904], ["O", 0.8328, 0.9958, 0.5734], ["Sr", 0.2654, 0.3853, 0.3245], ["Mg", 0.3676, 0.2116, 0.4841], ["O", 0.4337, 0.2557, 0.3517], ["Sr", 0.1639, 0.1003, 0.3439], ["Sr", 0.5984, 0.3289, 0.2694], ["Sr", 0.4277, 0.7292, 0.5475], ["O", 0.9475, 0.0465, 0.3809], ["O", 0.5961, 0.0894, 0.6768], ["Sr", 0.357, 0.2002, 0.1364], ["Sr", 0.4826, 0.9123, 0.7888], ["O", 0.9628, 0.5357, 0.7626], ["O", 0.6331, 0.7221, 0.8382], ["O", 0.1618, 0.9476, 0.4754], ["O", 0.3982, 0.4054, 0.8441], ["O", 0.0895, 0.1035, 0.8733], ["Sr", 0.9, 0.1163, 0.9315], ["O", 0.2013, 0.3233, 0.1605], ["Sr", 0.555, 0.7232, 0.0329], ["Sr", 0.1072, 0.7949, 0.3619], ["Mg", 0.5939, 0.246, 0.0502], ["Mg", 0.3547, 0.9003, 0.2492], ["O", 0.5557, 0.1527, 0.1712], ["O", 0.8644, 0.4585, 0.5315], ["Sr", 0.8903, 0.3492, 0.6834], ["O", 0.1622, 0.6628, 0.8494], ["Mg", 0.7071, 0.5744, 0.8538], ["O", 0.2703, 0.2462, 0.7289], ["Mg", 0.8693, 0.9115, 0.0776], ["Mg", 0.8745, 0.9123, 0.4321], ["Mg", 0.8995, 0.8721, 0.6492], ["Mg", 0.3128, 0.9389, 0.5123], ["O", 0.3362, 0.0527, 0.2612], ["O", 0.4833, 0.4913, 0.2805], ["O", 0.045, 0.9044, 0.7013], ["O", 0.5672, 0.7026, 0.3964], ["O", 0.5772, 0.0164, 0.3941], ["Mg", 0.7574, 0.1099, 0.6497], ["Sr", 0.9415, 0.4214, 0.9446], ["O", 0.3883, 0.8496, 0.3994], ["Mg", 0.3381, 0.3979, 0.697], ["Mg", 0.1338, 0.8326, 0.5924], ["Sr", 0.6148, 0.3006, 0.6799]]}, "structure_after_r2scan": {"lattice_angstrom": [[12.577, -0.189, -0.029], [-0.189, 12.181, -0.131], [-0.029, -0.131, 12.367]], "sites_fractional": [["Mg", 0.6097, 0.5712, 0.3295], ["O", 0.8279, 0.0661, 0.1326], ["Mg", 0.4801, 0.1065, 0.3092], ["O", 0.3984, 0.0663, 0.5452], ["O", 0.4756, 0.3516, 0.0706], ["O", 0.227, 0.255, 0.4598], ["O", 0.7176, 0.3361, 0.079], ["Mg", 0.7827, 0.3569, 0.4406], ["Sr", 0.3804, 0.6663, 0.2806], ["Mg", 0.4986, 0.5025, 0.1242], ["O", 0.3818, 0.0786, 0.8138], ["Sr", 0.4699, 0.4526, 0.486], ["O", 0.2978, 0.8427, 0.6529], ["O", 0.6617, 0.5804, 0.1817], ["Mg", 0.3732, 0.1474, 0.6764], ["O", 0.5826, 0.8483, 0.6024], ["O", 0.7583, 0.2366, 0.551], ["O", 0.2012, 0.9058, 0.91], ["O", 0.7389, 0.8232, 0.0586], ["O", 0.641, 0.9825, 0.916], ["O", 0.1105, 0.3879, 0.8831], ["Sr", 0.7908, 0.7355, 0.2227], ["O", 0.7592, 0.6926, 0.5806], ["O", 0.592, 0.5307, 0.9634], ["O", 0.3875, 0.5992, 0.0819], ["Mg", 0.2411, 0.0638, 0.8836], ["Sr", 0.266, 0.4184, 0.9978], ["O", 0.3946, 0.7706, 0.8828], ["Mg", 0.1274, 0.2452, 0.8036], ["Mg", 0.1193, 0.5134, 0.7812], ["Sr", 0.6352, 0.9868, 0.1176], ["Sr", 0.2665, 0.7246, 0.0174], ["Mg", 0.062, 0.9394, 0.8435], ["Sr", 0.1169, 0.9237, 0.0925], ["Sr", 0.4583, 0.6013, 0.8131], ["O", 0.961, 0.9105, 0.9595], ["Mg", 0.5479, 0.0075, 0.5519], ["Mg", 0.8263, 0.2456, 0.1526], ["Sr", 0.0239, 0.0573, 0.5842], ["O", 0.2318, 0.8059, 0.2007], ["Sr", 0.9683, 0.6174, 0.5739], ["Mg", 0.1668, 0.3006, 0.5971], ["Mg", 0.384, 0.2338, 0.8679], ["O", 0.0405, 0.2388, 0.6604], ["Mg", 0.0969, 0.2347, 0.0991], ["O", 0.8164, 0.8163, 0.7749], ["O", 0.1896, 0.4516, 0.6496], ["O", 0.8208, 0.57, 0.9613], ["Mg", 0.6463, 0.1176, 0.835], ["O", 0.9536, 0.8707, 0.2066], ["Mg", 0.2435, 0.5678, 0.5595], ["O", 0.2657, 0.2036, 0.968], ["O", 0.4358, 0.2972, 0.6075], ["Sr", 0.7588, 0.1035, 0.3965], ["Mg", 0.9506, 0.0398, 0.2316], ["Mg", 0.6861, 0.7665, 0.6982], ["Mg", 0.257, 0.7931, 0.8015], ["Mg", 0.526, 0.3931, 0.9248], ["Mg", 0.548, 0.8641, 0.3434], ["Mg", 0.7309, 0.5349, 0.5734], ["O", 0.0849, 0.0952, 0.172], ["O", 0.6774, 0.4883, 0.7181], ["Mg", 0.7268, 0.8491, 0.8992], ["Mg", 0.7171, 0.4981, 0.0587], ["Mg", 0.681, 0.7818, 0.4838], ["O", 0.3141, 0.5568, 0.422], ["O", 0.9566, 0.8011, 0.4943], ["Sr", 0.9526, 0.7042, 0.8635], ["O", 0.3913, 0.5532, 0.6395], ["O", 0.74, 0.8635, 0.3612], ["O", 0.7828, 0.2731, 0.3042], ["O", 0.6574, 0.4636, 0.4392], ["O", 0.1463, 0.6829, 0.5295], ["O", 0.5578, 0.2403, 0.8873], ["O", 0.9521, 0.2672, 0.0582], ["O", 0.7892, 0.1829, 0.7922], ["O", 0.4952, 0.8539, 0.1914], ["O", 0.8363, 0.9873, 0.5749], ["Sr", 0.2871, 0.3898, 0.322], ["Mg", 0.3744, 0.2114, 0.4821], ["O", 0.4451, 0.2593, 0.3552], ["Sr", 0.1633, 0.0991, 0.352], ["Sr", 0.6015, 0.3322, 0.2646], ["Sr", 0.4282, 0.7277, 0.5465], ["O", 0.9534, 0.0501, 0.3855], ["O", 0.6068, 0.0861, 0.6807], ["Sr", 0.3536, 0.199, 0.1365], ["Sr", 0.4862, 0.9196, 0.7902], ["O", 0.966, 0.5335, 0.7586], ["O", 0.626, 0.7251, 0.8378], ["O", 0.1632, 0.9457, 0.4852], ["O", 0.3963, 0.4029, 0.8455], ["O", 0.0857, 0.097, 0.8508], ["Sr", 0.9067, 0.1135, 0.9324], ["O", 0.206, 0.3317, 0.1616], ["Sr", 0.5485, 0.7289, 0.0328], ["Sr", 0.1052, 0.7907, 0.3653], ["Mg", 0.591, 0.2437, 0.0456], ["Mg", 0.3519, 0.9016, 0.2518], ["O", 0.5509, 0.1514, 0.1671], ["O", 0.8636, 0.4625, 0.5264], ["Sr", 0.8914, 0.348, 0.6748], ["O", 0.1702, 0.6567, 0.8527], ["Mg", 0.7024, 0.5787, 0.8519], ["O", 0.2619, 0.2458, 0.7226], ["Mg", 0.8683, 0.9112, 0.0801], ["Mg", 0.8791, 0.911, 0.4258], ["Mg", 0.8906, 0.8511, 0.6404], ["Mg", 0.3137, 0.936, 0.5135], ["O", 0.3338, 0.0557, 0.2673], ["O", 0.4795, 0.4914, 0.2811], ["O", 0.0371, 0.8688, 0.7054], ["O", 0.5672, 0.7071, 0.3966], ["O", 0.5758, 0.0205, 0.3946], ["Mg", 0.7627, 0.1059, 0.6498], ["Sr", 0.9316, 0.4155, 0.9375], ["O", 0.3865, 0.8482, 0.3998], ["Mg", 0.337, 0.3973, 0.6979], ["Mg", 0.1429, 0.8263, 0.5991], ["Sr", 0.6145, 0.2981, 0.6787]]}, "run_times": ["r²SCAN and HSE06 on the channel's crystal in our DFT code (8 atoms): 8 s on 16 vCPUs (Intel Xeon).", "melt, quench and vibrations of the glass with PET-MAD, 6 runs (120 atoms): 2,006 to 2,578 s each on 4 vCPUs (AMD EPYC).", "r²SCAN relaxation of the glass in our DFT code, 6 runs (120 atoms): 99 to 518 s each on 16 vCPUs (AMD EPYC, Intel Xeon).", "levels of the glass in our DFT code, once with HSE06 and twice with dielectric-dependent PBE0, 6 runs (120 atoms): 334 to 900 s each on 16 vCPUs (AMD EPYC, Intel Xeon).", "melt and quench of the insulator on the channel with PET-MAD, 10 runs (290 atoms): 905 to 1,876 s each on 16 vCPUs (AMD EPYC, Intel Xeon).", "r²SCAN relaxation of the stack in our DFT code, 10 runs (386 atoms): 209 to 1,220 s each on 16 vCPUs (AMD EPYC, Intel Xeon)."]}